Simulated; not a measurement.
{"material": "amorphous SiO₂/largely crystalline HfO₂ with an oxide layer of Lu", "family": "dipole layers between amorphous silica and largely crystalline hafnia", "design": {"dopant": "Lu", "codopant": null, "share": 50}, "added_cations_1e14_per_cm2": {"Lu": 7.26}, "method": "Learned potentials made this structure. NEP89 quenched the two films, and PET-MAD relaxed them, and then, with every mass set to 25 u, melted the middle of the stack at 5000 K, held it at 3200 K for 4.5 ps, cooled it to 1400 K in 9 ps and then to 100 K, and relaxed it. r²SCAN at 500 eV (PAW, Γ point, dipole correction) then relaxed it for up to 12 steps, towards 0.12 eV/Å. Atoms tagged 0 stayed where the potentials put them, and those tagged 2 moved as one body. The undoped stacks' and crystalline oxides' values were calculated beforehand in the DFT code, with the same PAW files. A threshold shift is the vacuum step of a blank, which is the same stack with a layer of HfO₂, less this stack's.", "check_against_measurements": "This method missed its check: for six elements, differences between mean shifts were 0.32 V off, where 0.25 was allowed and predicting no change gives 0.44. That supports a large change's direction, and not its size. The other quantities are unchecked. No measured shift was compared for Lu.", "limits": "There is no silicon channel, gate metal or fixed charge, and the layer was put at the interface by hand. The potentials have no explicit long-range electrostatics. PET-MAD's energies favour large dipoles more than r²SCAN's do, so it probably exaggerates differences between layers. The slab's free faces can set its gap. The melt's height is fixed by an assumed volume for each oxide, which the added thickness mostly repeats.", "note": "This is one small glass. Its step scatters from glass to glass by 0.6 to 1.2 V, depending on the layer, so only the mean of many is a prediction. A state's shares are as the DFT code divides it among the atoms, and another division would give other shares.", "zero_of_the_shifts": "The blank only adds HfO₂ to HfO₂, which should shift nothing, yet its vacuum step lies 0.26 ± 0.05 V from that of the stack with no layer, for an unknown cause. So the zero of these shifts is unsure by about that much, and those from the blank were mostly more negative than the measured ones. This layer's mean shift is negative from the blank and positive from the stack with no layer, so the calculation doesn't show which way it moves a threshold.", "threshold_shift_of_all_cells_V": {"mean": -0.252, "standard_error": 0.076, "cells": 128, "mean_from_the_stack_with_no_layer": 0.013}, "r2SCAN": {"vacuum_step_hafnia_less_silica_eV": -1.395, "slab_gap_eV": 4.106, "highest_filled_state_shares": {"Si": 0.0, "O": 0.83, "Hf": 0.02, "Lu": 0.15}, "lowest_empty_state_shares": {"Si": 0.0, "O": 0.39, "Hf": 0.6, "Lu": 0.0}, "threshold_shift_V": -0.009, "largest_force_left_eV_per_angstrom": 0.043, "dopants": {"Lu": {"effective_coordination_number": 5.57, "oxygen_bond_angstrom": 2.21, "share_of_its_oxygens_on_Si": 0.24, "share_of_its_oxygens_on_Hf": 0.76}}, "Si_O_Si_bridges": 44, "oxygens_on_one_Si": 8, "O_O_bonds": 0}, "structure_from_the_learned_potentials": {"cell_angstrom": [10.5, 10.5, 29.0], "elements": "Si O Si O O Si Si O Si O O O O Si O Si O O O O Si O Si O O Si Si Si O O O O Si O O Si O O O Si O O O Si O Si O O O O O O O Si Si O O O O O O O Si Si Si O Si O O Si O O O Hf O O O Hf Hf O Hf O O O O O O O O O O Hf O O O Hf O O O Hf O O O O O Hf O O O Hf O Hf O Hf Hf O Hf O O O O O Hf Hf O Hf Hf O O O Hf O Hf Hf O O Hf O O O Hf O Hf Hf Lu Lu O O O O Lu Lu Lu O Lu O O O O Lu O O O Lu", "tags": "00001100011011111111101000011110101011010100110101001100111000000000110012211121221212212221111111212211222122122122121112221111221221122122211111111111111111111111", "positions_angstrom": [[4.75, 7.036, 8.625], [2.42, 5.132, 5.879], [0.911, 1.338, 6.144], [9.968, 1.146, 5.375], [6.26, 9.66, 13.958], [7.308, 5.616, 9.297], [4.015, 5.354, 6.256], [6.361, 6.863, 8.835], [9.177, 10.267, 5.808], [10.103, 7.671, 9.628], [6.221, 3.988, 12.712], [8.077, 5.046, 7.977], [1.172, 4.13, 16.241], [4.045, 0.947, 11.104], [6.824, 4.383, 10.259], [9.83, 6.286, 10.38], [2.448, 4.381, 10.489], [5.111, 6.186, 13.839], [4.572, 1.177, 9.58], [1.928, 8.834, 9.603], [1.53, 4.841, 9.259], [4.184, 5.686, 7.865], [3.025, 8.471, 10.78], [8.884, 2.545, 8.089], [4.571, 6.675, 5.468], [6.017, 2.934, 6.231], [1.333, 4.062, 6.472], [5.663, 0.678, 13.745], [2.387, 7.848, 12.099], [0.034, 6.314, 11.844], [3.622, 9.913, 11.21], [9.097, 10.41, 7.448], [10.304, 4.951, 12.794], [2.568, 8.235, 5.487], [2.839, 2.002, 11.497], [8.727, 3.839, 7.116], [8.295, 10.42, 11.978], [7.077, 0.874, 9.652], [7.56, 3.459, 6.027], [7.467, 3.866, 11.699], [10.188, 4.301, 6.479], [6.882, 1.577, 14.389], [1.618, 2.688, 5.638], [0.97, 7.788, 8.84], [1.785, 6.38, 8.865], [8.238, 0.953, 10.781], [4.386, 8.223, 7.564], [0.937, 3.787, 12.526], [6.209, 0.022, 7.483], [9.636, 0.859, 9.908], [0.701, 8.116, 7.305], [10.209, 9.089, 5.287], [10.438, 4.916, 9.704], [2.447, 3.541, 11.872], [6.171, 10.5, 5.853], [0.667, 1.459, 7.743], [8.254, 6.31, 10.41], [8.043, 2.404, 11.47], [4.132, 7.473, 10.061], [5.818, 1.536, 5.392], [7.659, 10.104, 5.277], [1.819, 3.884, 7.994], [4.148, 8.184, 5.942], [5.887, 1.155, 8.593], [1.2, 8.951, 6.001], [4.926, 4.071, 5.839], [9.696, 1.158, 8.334], [5.078, 9.391, 5.352], [8.779, 4.545, 12.447], [4.981, 4.629, 13.513], [1.77, 10.483, 6.013], [5.759, 2.565, 7.802], [6.632, 7.597, 19.785], [4.244, 2.456, 23.298], [0.244, 9.46, 21.71], [6.658, 4.211, 20.013], [3.569, 4.139, 12.875], [2.531, 0.717, 18.052], [6.91, 7.706, 22.195], [9.242, 7.861, 16.443], [4.247, 5.955, 23.297], [3.101, 0.707, 23.72], [4.043, 0.828, 19.586], [5.543, 7.705, 23.668], [9.029, 6.183, 18.445], [0.246, 5.958, 21.71], [5.495, 9.459, 21.712], [3.887, 5.771, 17.366], [0.292, 4.206, 23.665], [8.02, 2.456, 21.907], [8.023, 5.957, 21.905], [10.46, 2.44, 19.7], [9.0, 0.352, 16.24], [1.257, 9.248, 18.012], [6.573, 2.451, 17.91], [5.235, 5.915, 19.448], [3.97, 7.544, 19.234], [9.394, 0.71, 19.94], [8.351, 4.206, 23.718], [0.161, 5.853, 19.659], [5.492, 2.458, 21.711], [3.103, 7.707, 23.719], [1.325, 6.158, 18.027], [6.483, 5.678, 17.765], [0.241, 2.455, 21.707], [9.496, 2.455, 23.294], [3.1, 4.207, 23.722], [1.44, 0.616, 19.969], [5.542, 4.205, 23.667], [9.499, 9.455, 23.298], [6.679, 0.763, 19.994], [9.496, 5.955, 23.295], [0.294, 0.707, 23.667], [2.758, 7.672, 17.466], [1.659, 4.207, 22.194], [2.773, 9.457, 21.908], [5.247, 6.172, 15.888], [5.495, 5.956, 21.71], [0.933, 7.698, 20.159], [9.084, 2.336, 18.118], [6.538, 9.704, 17.728], [8.353, 0.708, 23.722], [4.246, 9.457, 23.297], [6.909, 0.706, 22.196], [3.824, 2.317, 17.5], [7.735, 7.7, 17.804], [0.127, 9.514, 19.679], [4.541, 0.756, 14.95], [2.77, 2.457, 21.909], [2.774, 5.955, 21.908], [7.992, 0.59, 18.42], [5.543, 0.708, 23.669], [1.659, 0.706, 22.193], [0.07, 9.447, 16.17], [4.145, 4.179, 19.531], [8.021, 9.457, 21.914], [1.661, 7.706, 22.194], [3.762, 9.624, 17.556], [8.352, 7.704, 23.721], [0.294, 7.708, 23.666], [6.909, 4.206, 22.194], [9.384, 4.163, 19.809], [5.219, 2.461, 19.532], [8.01, 4.214, 18.289], [5.262, 9.358, 15.945], [1.0, 7.677, 13.601], [1.284, 0.649, 16.29], [1.399, 4.236, 20.022], [6.584, 7.634, 16.113], [1.212, 2.38, 18.163], [5.453, 2.354, 16.074], [5.143, 9.445, 19.49], [10.361, 5.869, 16.307], [10.265, 9.312, 14.162], [8.317, 10.328, 14.028], [8.888, 4.275, 16.475], [5.074, 4.132, 15.114], [5.181, 1.144, 12.273], [1.365, 7.762, 15.756], [2.512, 4.172, 17.94], [3.973, 7.722, 15.82], [8.92, 9.193, 18.649], [0.044, 5.743, 14.168], [10.443, 2.444, 16.394]]}, "structure_after_r2SCAN": {"cell_angstrom": [10.5, 10.5, 29.0], "elements": "Si O Si O O Si Si O Si O O O O Si O Si O O O O Si O Si O O Si Si Si O O O O Si O O Si O O O Si O O O Si O Si O O O O O O O Si Si O O O O O O O Si Si Si O Si O O Si O O O Hf O O O Hf Hf O Hf O O O O O O O O O O Hf O O O Hf O O O Hf O O O O O Hf O O O Hf O Hf O Hf Hf O Hf O O O O O Hf Hf O Hf Hf O O O Hf O Hf Hf O O Hf O O O Hf O Hf Hf Lu Lu O O O O Lu Lu Lu O Lu O O O O Lu O O O Lu", "tags": "00001100011011111111101000011110101011010100110101001100111000000000110012211121221212212221111111212211222122122122121112221111221221122122211111111111111111111111", "positions_angstrom": [[4.75, 7.036, 8.625], [2.42, 5.132, 5.879], [0.911, 1.338, 6.144], [9.968, 1.146, 5.375], [6.098, 9.321, 13.782], [7.284, 5.595, 9.287], [4.015, 5.354, 6.256], [6.361, 6.863, 8.835], [9.177, 10.267, 5.808], [10.105, 7.64, 9.634], [6.093, 3.707, 12.593], [8.077, 5.046, 7.977], [1.013, 3.677, 16.114], [3.992, 0.844, 11.046], [6.788, 4.34, 10.216], [9.804, 6.237, 10.336], [2.397, 4.327, 10.478], [5.029, 5.858, 13.78], [4.552, 1.104, 9.543], [1.928, 8.833, 9.586], [1.508, 4.832, 9.247], [4.184, 5.686, 7.865], [2.996, 8.395, 10.761], [8.884, 2.545, 8.089], [4.571, 6.675, 5.468], [6.017, 2.934, 6.231], [1.333, 4.062, 6.472], [5.523, 0.353, 13.65], [2.33, 7.726, 12.037], [-0.006, 6.152, 11.806], [3.616, 9.807, 11.21], [9.097, 10.41, 7.448], [10.202, 4.754, 12.694], [2.568, 8.235, 5.487], [2.733, 1.851, 11.367], [8.727, 3.839, 7.116], [8.257, 10.316, 11.93], [7.07, 0.855, 9.644], [7.56, 3.459, 6.027], [7.384, 3.745, 11.638], [10.188, 4.301, 6.479], [6.727, 1.204, 14.382], [1.618, 2.688, 5.638], [0.97, 7.788, 8.84], [1.779, 6.375, 8.882], [8.24, 0.879, 10.758], [4.386, 8.223, 7.564], [0.784, 3.568, 12.355], [6.209, 0.022, 7.483], [9.642, 0.816, 9.898], [0.701, 8.116, 7.305], [10.209, 9.089, 5.287], [10.402, 4.887, 9.622], [2.327, 3.37, 11.777], [6.171, 10.5, 5.853], [0.667, 1.459, 7.743], [8.232, 6.275, 10.404], [8.075, 2.333, 11.431], [4.117, 7.422, 10.055], [5.818, 1.536, 5.392], [7.659, 10.104, 5.277], [1.819, 3.884, 7.994], [4.148, 8.184, 5.942], [5.887, 1.155, 8.593], [1.2, 8.951, 6.001], [4.926, 4.071, 5.839], [9.696, 1.158, 8.334], [5.078, 9.391, 5.352], [8.638, 4.48, 12.423], [4.866, 4.315, 13.431], [1.77, 10.483, 6.013], [5.759, 2.565, 7.802], [6.422, 7.144, 19.665], [3.991, 1.986, 23.179], [-0.01, 8.99, 21.59], [6.449, 3.752, 19.891], [3.418, 3.895, 12.842], [2.334, 0.264, 17.974], [6.656, 7.236, 22.076], [9.075, 7.402, 16.34], [3.993, 5.484, 23.178], [2.847, 0.236, 23.6], [3.82, 0.375, 19.489], [5.29, 7.234, 23.548], [8.82, 5.748, 18.361], [-0.008, 5.488, 21.59], [5.241, 8.988, 21.592], [3.723, 5.34, 17.31], [0.038, 3.736, 23.545], [7.766, 1.986, 21.787], [7.769, 5.486, 21.785], [10.252, 1.985, 19.575], [8.811, -0.083, 16.125], [1.076, 8.819, 17.934], [6.384, 2.017, 17.8], [5.024, 5.463, 19.325], [3.768, 7.11, 19.151], [9.174, 0.261, 19.815], [8.097, 3.736, 23.598], [-0.045, 5.397, 19.542], [5.238, 1.987, 21.592], [2.849, 7.237, 23.6], [1.139, 5.714, 17.915], [6.299, 5.231, 17.641], [-0.013, 1.985, 21.588], [9.242, 1.985, 23.175], [2.846, 3.737, 23.603], [1.211, 0.162, 19.867], [5.288, 3.735, 23.548], [9.245, 8.985, 23.178], [6.456, 0.312, 19.872], [9.242, 5.485, 23.175], [0.04, 0.237, 23.547], [2.581, 7.24, 17.373], [1.406, 3.736, 22.074], [2.519, 8.987, 21.788], [5.091, 5.754, 15.824], [5.241, 5.486, 21.591], [0.712, 7.238, 20.04], [8.891, 1.89, 17.989], [6.342, 9.28, 17.593], [8.099, 0.238, 23.603], [3.993, 8.986, 23.177], [6.656, 0.236, 22.077], [3.641, 1.873, 17.417], [7.559, 7.261, 17.679], [-0.09, 9.062, 19.573], [4.366, 0.361, 14.827], [2.516, 1.987, 21.79], [2.52, 5.485, 21.788], [7.782, 0.158, 18.304], [5.289, 0.238, 23.55], [1.405, 0.235, 22.073], [-0.119, 9.016, 16.112], [3.941, 3.724, 19.438], [7.768, 8.986, 21.794], [1.407, 7.236, 22.074], [3.576, 9.184, 17.437], [8.098, 7.233, 23.602], [0.04, 7.237, 23.546], [6.655, 3.736, 22.074], [9.178, 3.705, 19.688], [5.003, 2.005, 19.417], [7.816, 3.769, 18.178], [5.072, 8.932, 15.796], [0.959, 7.404, 13.543], [1.098, 0.206, 16.19], [1.181, 3.774, 19.903], [6.415, 7.222, 15.994], [1.029, 1.926, 18.053], [5.251, 1.957, 15.978], [4.949, 8.991, 19.358], [10.209, 5.433, 16.203], [10.115, 8.937, 14.092], [8.172, 9.951, 13.951], [8.73, 3.862, 16.374], [4.94, 3.748, 15.004], [5.1, 1.023, 12.241], [1.219, 7.403, 15.702], [2.322, 3.725, 17.852], [3.795, 7.276, 15.724], [8.726, 8.758, 18.511], [0.007, 5.454, 14.094], [10.271, 2.006, 16.271]]}, "run_times": ["melt and quench of 2 cells with the learned potential PET-MAD, 64 runs (164 atoms): 2,737 to 4,659 s each on 4 vCPUs (AMD EPYC, Intel Xeon).", "r²SCAN relaxation, 128 runs (164 atoms): 130 to 1,307 s each on 16 vCPUs (AMD EPYC, Intel Xeon).", "HSE06 single point, 4 runs (164 atoms): 473 to 563 s each on 16 vCPUs (AMD EPYC)."]}